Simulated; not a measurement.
{"formula": "Sr2Ag6Zn3", "space_group": "R-3c", "property": "relaxed structure and formation energy", "method": {"name": "r²SCAN", "program": "dft", "known_error": "On alloys and other crystals with few anions or none in our tests, it missed measured formation enthalpies by 0.05 eV per atom and volumes by 1.5% on average. Its competing phases and elements may have used any of our builds. Put on one zero, their energies agreed within 0.13 meV per atom in nine of ten, but about one magnetic run in fifty ended in another state."}, "notes": ["A learned potential took the relaxation's first steps, and DFT finished it. No distortion of lower symmetry was looked for, except any that an order of spins or orbitals brings, so the crystal may be unstable against one.", "The hull is built from a list of measured and predicted phases of these elements, in the same method. Most of those were relaxed by a learned potential and then loosely by DFT, which in a few left the potential's cell as it was.", "In our tests the cohesive energies of 22 transition metals missed by 0.4 eV per atom on average, and a compound carries its elements' errors in proportion.", "The states at the Fermi level are averaged over about 0.1 eV.", "The formation energy is relative to fcc Sr (ferromagnetic in r²SCAN, unlike the real metal; the moments lower that metal by about 8 meV per Sr atom), fcc Ag and hcp Zn.", "Our list of phases has no other structure of this formula, so none was compared."], "structure": {"cell": {"a": 8.505, "c": 21.976}, "sites": [["Sr", "12c", 0, 0, 0.0929], ["Ag", "36f", 0.0142, 0.3691, 0.3489], ["Zn", "18e", 0.1833, 0, 0.25]], "relaxed_in": "r²SCAN", "before_relaxation": {"source": "a guess, made by putting other elements into another crystal's structure, and relaxing or resizing it with learned potentials", "space_group": "R-3c", "cell": {"a": 8.502, "c": 22.045}, "sites": [["Sr", "12c", 0, 0, 0.0929], ["Ag", "36f", 0.0142, 0.3698, 0.349], ["Zn", "18e", 0.1837, 0, 0.25]]}}, "values": {"formation_energy_eV_per_atom": -0.226, "energy_above_hull_meV_per_atom": 0, "cohesive_energy_eV_per_atom": 2.52, "band_gap_eV": 0.0, "states_at_fermi_level_per_eV_per_atom": 0.41, "unenhanced_sommerfeld_coefficient_mJ_per_K2_per_mol_of_atoms": 0.96, "density_g_per_cm3": 7.37, "volume_Å3_per_atom": 20.86, "magnetic_order": "none", "dimensions_of_bonding": 3, "is_polar": false, "nearest_neighbours_Å": {"Ag–Zn": 2.65, "Sr–Ag": 3.28}, "neighbours": {"Sr": "12 Ag at 3.28 to 3.69 Å, 6 Zn (3 at 3.65 and 3 at 3.79 Å) and 1 Sr at 4.08 Å", "Ag": "3 Zn (2 at 2.65 and 1 at 2.81 Å), 4 Ag (2 at 2.90, 1 at 2.99 and 1 at 3.02 Å) and 4 Sr at 3.28 to 3.69 Å", "Zn": "6 Ag (4 at 2.65 and 2 at 2.81 Å), 2 Zn at 2.70 Å and 2 Sr at 3.65 Å"}, "lowest_mixture_of_other_formulas": [{"formula": "SrAg5", "space_group": "P6/mmm", "share_of_atoms": 0.449, "formation_energy_eV_per_atom": -0.181, "structure_is_from": "the Materials Project"}, {"formula": "Sr4Zn51", "space_group": "R-3", "share_of_atoms": 0.294, "formation_energy_eV_per_atom": -0.219, "structure_is_from": "the Materials Project"}, {"formula": "SrAg2", "space_group": "Imma", "share_of_atoms": 0.257, "formation_energy_eV_per_atom": -0.287, "structure_is_from": "the Materials Project"}], "energy_above_that_mixture_meV_per_atom": -7}, "notes_on_the_results": {"notes": ["The relaxed crystal is itself among the listed phases, one built by analogy with a form of Sr₂Au₆Zn₃.", "No lower state came from starting with parallel spins."]}, "run_times": {"relaxation_and_ground_state": ["The learned potential PET-MAD, first guess at the structure, which DFT may not use (22 atoms): 12 s on 4 vCPUs (AMD EPYC).", "r²SCAN single point, 2 runs (22 atoms): 25 s (4×4×4 k-mesh, light settings) and 30 s (25 k-points, spin-polarised) on 4 vCPUs (Intel Xeon).", "r²SCAN single point, 3 runs (22 atoms): from 7 s (4×4×4 k-mesh, spin-polarised, light settings) to 27 s (6×6×6 k-mesh) on 16 vCPUs, summing to 50 s.", "r²SCAN relaxation (22 atoms, 108 k-points, 4 steps): 23 s on 16 vCPUs (Intel Xeon).", "r²SCAN single point with band energies (22 atoms, 100 k-points, bands at 65 k-points): 16 s on 16 vCPUs (AMD EPYC).", "Together these used 28 vCPU-minutes."]}}